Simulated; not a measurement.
{"formula": "La6Sn2Ge", "space_group": "Amm2", "property": "magnetic ordering temperature, exchange couplings and magnons", "method": {"name": "r²SCAN linear response, with a classical Monte Carlo", "program": "The DFT code and UppASD 6.0.2"}, "notes": ["The spins are turned slightly, with all the electrons free to relax, and the energy is mapped on E = −Σ J e·e over pairs of unit vectors, so a positive J favours parallel spins.", "The response is on a k-mesh of 324 points, with 102 empty bands and a smearing of 0.1 eV.", "The model leaves out anisotropy, which can hold a collinear order against a small gain.", "The Curie–Weiss temperature is much rougher than an ordering temperature, and can have the wrong sign where couplings compete.", "A coupling's neighbours are the number of such pairs that an atom of its first site has, on average.", "An element's sites are numbered as they come in the structure.", "The values leave out spin–orbit coupling."], "caution": "Some of these results are doubtful; see the notes after them.", "values": {"curie_temperature_K": null, "mean_field_temperature_K": null, "curie_weiss_temperature_K": 41, "model_keeps_the_order": false, "magnon_bandwidth_meV": null, "mean_spins_with_what_they_induce_μB": {"La2": 0.11, "La3": 0.28, "La4": 0.14}, "chief_couplings": [{"pair": "La3–La3", "distance_Å": 3.12, "neighbours": 1, "J_meV": 2.77}, {"pair": "La3–La3", "distance_Å": 4.53, "neighbours": 2, "J_meV": 1.93}, {"pair": "La3–La3", "distance_Å": 6.09, "neighbours": 2, "J_meV": 0.8}, {"pair": "La3–La4", "distance_Å": 3.89, "neighbours": 2, "J_meV": 1.86}, {"pair": "La3–La4", "distance_Å": 4.01, "neighbours": 2, "J_meV": 1.6}, {"pair": "La2–La3", "distance_Å": 3.91, "neighbours": 4, "J_meV": 0.75}, {"pair": "La2–La4", "distance_Å": 4.19, "neighbours": 2, "J_meV": 0.01}, {"pair": "La4–La4", "distance_Å": 4.6, "neighbours": 2, "J_meV": 0.57}]}, "structure": {"cell": {"a": 4.533, "b": 14.74, "c": 8.73}, "sites": [["La", "2a", 0, 0, 0], ["La", "2b", 0.5, 0, 0.2628], ["La", "4d", 0, 0.1059, 0.5809], ["La", "4e", 0.5, 0.2012, 0.9235], ["Sn", "4d", 0, 0.1822, 0.2148], ["Ge", "2b", 0.5, 0, 0.7585]], "relaxed_in": "r²SCAN", "starting_structure": "a calculated one from the Alexandria database"}, "ground_state": {"method": "r²SCAN", "program": "dft", "energy_above_hull_meV_per_atom": 44, "magnetic_order": "ferromagnetic", "kind_of_order_is_decided_in_this_method": false}, "notes_on_the_results": {"notes": ["No d or f shell in it has a moment of over 0.25 μB, so the model takes the atoms with the largest moments for its spins. Such moments needn't act as rigid spins, so its temperatures may be far off.", "In this calculation it is a metal.", "All of one atom's couplings add up to: La2 +2.84, La3 +14.4, La4 +4.57 meV. The model fades them out between 7 and 14 Å, and each sum is of the faded ones, though the chief couplings are given whole.", "Cooled in UppASD, the model ends in a spiral or canted state, 1.5 meV per spin below this order. That gain is 26.2% of the cooled state's energy. In that state the La3–La3 pairs at 3.12 Å that are parallel in this order have a mean cosine of −0.80, and the La3–La4 pairs at 7.65 Å that are parallel in this order have a mean cosine of −0.91.", "In a classical Monte Carlo (UppASD) the cooled state orders at 40 K, against 53 K in mean field. Since that state isn't the collinear order that was calculated, neither of its temperatures is given as a value. Couplings from small turns may not hold so far from the calculated order, so they suggest only that turning some spins would lower it. Moments this small change their size as they turn, which the model leaves out, so the temperatures may be wrong by a factor of two or more.", "The remaining notes are on the crystal's structure and ground state.", "Started from a learned potential's guess instead, DFT relaxes the crystal into another form, with space group P-62m and 33.58 Å³ per atom, which is 44 meV per atom lower.", "The crystal lies 44 meV per atom above another structure of this formula, one from Alexandria in space group P-62m.", "DFT often gives a metal weak moments that the real one lacks, so this one's may not be real."]}, "run_times": {"this_property": ["r²SCAN single point (9 atoms, 54 k-points, spin-polarised, light settings): 24 s on 4 vCPUs (AMD EPYC).", "r²SCAN single point with exchange couplings (9 atoms, 324 k-points, spin-polarised): 39 min on 16 vCPUs (AMD EPYC).", "UppASD, classical Heisenberg Monte Carlo temperature scan with the model's ground state (5 spins and 504 couplings per cell, supercells of some thousands of spins): 47 s on 16 vCPUs (AMD EPYC).", "Together these used 11 vCPU-hours."]}}